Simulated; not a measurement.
{"formula": "TeSe2", "space_group": "C2", "property": "Seebeck coefficient against doping and temperature", "of": {"carriers": "electrons"}, "method": {"name": "Boltzmann equation at a constant relaxation time, on r²SCAN's bands with spin–orbit coupling and without rVV10", "program": "The DFT code and BoltzTraP2 26.3.1", "known_error": "In our tests on 18 doped crystals with gaps under 1 eV in r²SCAN, it missed 76 measured coefficients by 24 μV/K in the median, and nine in ten by under 100."}, "notes": ["BoltzTraP2 interpolated the bands from 674 k-points that symmetry leaves distinct, and misses further points near the edges by about 4 meV.", "Each mass is that of one parabolic band with as many electrons and the same conductivity or Seebeck coefficient. Those are of the electrons alone, and count the undoped crystal's own among them.", "The values without an axis are for grains of all orientations side by side. In so low a symmetry the axes are the conductivity's principal ones, which are found anew at each doping and temperature.", "While one sign of carrier conducts, the coefficient depends on how the relaxation time changes with energy, and not on its length. The second set of values has scattering in proportion to the density of states, which in doped crystals missed measurements by more, nearly always falling short, and sometimes had the wrong sign.", "Doping only moves the Fermi level in the static crystal's bands, which is crude at 10²¹ per cm³. Phonon drag and polarons are left out, and whether the crystal can be so doped or so heated isn't calculated.", "The remaining notes are on the crystal's structure and ground state.", "Without spin–orbit coupling, a narrow gap in r²SCAN+rVV10 of a compound of Sb, Te, Hg or Tl can be too wide as well as too narrow."], "caution": "Some of these results are doubtful; see the notes after them.", "structure": {"cell": {"a": 7.6, "b": 4.257, "c": 5.345, "beta": 91.11}, "sites": [["Te", "2a", 0, 0, 0], ["Se", "4c", 0.1157, 0.6172, 0.6599]], "relaxed_in": "r²SCAN+rVV10", "starting_structure": "a calculated one from the Materials Project"}, "values": {"net_doping_per_cm3": [1e+18, 1e+19, 1e+20, 1e+21], "seebeck_coefficient_microvolt_per_K": {"300 K": [-332, -153, -70, -60], "600 K": [-459, -276, -153, -106], "900 K": [-175, -378, -237, -142]}, "seebeck_coefficient_with_scattering_by_density_of_states_microvolt_per_K": {"300 K": [-275, -98, 24, 7], "600 K": [-365, -174, -16, 17], "900 K": [-341, -246, -74, 13]}, "seebeck_coefficient_by_axis_microvolt_per_K": {"best conducting": {"300 K": [-337, -157, -66, -62], "600 K": [-461, -276, -150, -108], "900 K": [-152, -376, -235, -142]}, "second": {"300 K": [-329, -149, -70, -63], "600 K": [-458, -274, -157, -108], "900 K": [-204, -383, -243, -144]}, "third": {"300 K": [-325, -147, -79, -53], "600 K": [-458, -275, -156, -97], "900 K": [-196, -379, -236, -137]}}, "conductivity_over_relaxation_time_1e18_per_ohm_m_s": {"300 K": [0.15, 1.5, 9.7, 51], "600 K": [0.12, 1.1, 8.3, 48], "900 K": [0.21, 0.81, 6.7, 44]}, "conductivity_over_relaxation_time_by_axis_1e18_per_ohm_m_s": {"best conducting": {"300 K": [0.24, 2.3, 16, 78], "600 K": [0.19, 1.8, 13, 74], "900 K": [0.33, 1.3, 10, 68]}, "second": {"300 K": [0.12, 1.2, 7.2, 41], "600 K": [0.092, 0.87, 6.3, 39], "900 K": [0.16, 0.63, 5.2, 35]}, "third": {"300 K": [0.11, 0.97, 6.3, 33], "600 K": [0.079, 0.74, 5.5, 31], "900 K": [0.13, 0.53, 4.4, 28]}}, "undoped_seebeck_coefficient_microvolt_per_K": {"600 K": -79, "900 K": 26}, "undoped_seebeck_coefficient_with_scattering_by_density_of_states_microvolt_per_K": {"600 K": -523, "900 K": -317}, "undoped_seebeck_coefficient_by_axis_microvolt_per_K": {"best conducting": {"600 K": -56, "900 K": 57}, "second": {"600 K": -104, "900 K": -19}, "third": {"600 K": -104, "900 K": -1}}, "undoped_conductivity_over_relaxation_time_1e18_per_ohm_m_s": {"600 K": 0.0099, "900 K": 0.19}, "undoped_conductivity_over_relaxation_time_by_axis_1e18_per_ohm_m_s": {"best conducting": {"600 K": 0.016, "900 K": 0.3}, "second": {"600 K": 0.0075, "900 K": 0.14}, "third": {"600 K": 0.0064, "900 K": 0.12}}, "undoped_carriers_of_each_sign_per_cm3": {"600 K": 5e+16, "900 K": 1.2e+18}, "fermi_level_above_the_conduction_band_bottom_eV": {"300 K": [-0.03, 0.05, 0.19, 0.39], "600 K": [-0.14, -0.01, 0.15, 0.36], "900 K": [-0.25, -0.11, 0.08, 0.32]}, "conductivity_mass_in_electron_masses": {"300 K": [0.18, 0.19, 0.29, 0.55], "600 K": [0.24, 0.25, 0.34, 0.59], "900 K": [0.35, 0.36, 0.42, 0.64]}, "seebeck_mass_in_electron_masses": {"300 K": [0.28, 0.29, 0.52, 2.0], "600 K": [0.39, 0.42, 0.68, 1.9], "900 K": [0.7, 0.72, 0.95, 1.9]}, "highest_power_factor_over_relaxation_time_1e10_W_per_m_K2_s": {"300 K": 18, "600 K": 53, "900 K": 88}, "doping_at_that_power_factor_per_cm3": {"300 K": 1e+21, "600 K": 1e+21, "900 K": 1e+21}, "seebeck_coefficient_at_that_power_factor_microvolt_per_K": {"300 K": -60, "600 K": -106, "900 K": -142}, "with_a_coefficient_of_at_least_100_microvolt_per_K": {"highest_power_factor_over_relaxation_time_1e10_W_per_m_K2_s": {"300 K": 3.5}, "doping_at_that_power_factor_per_cm3": {"300 K": 3e+19}, "seebeck_coefficient_at_that_power_factor_microvolt_per_K": {"300 K": -102}}, "gap_of_these_bands_eV": 0.68}, "ground_state": {"method": "r²SCAN+rVV10", "program": "dft", "energy_above_hull_meV_per_atom": 0, "magnetic_order": "none"}, "notes_on_the_results": {"notes": ["The undoped crystal's own electrons and holes change the coefficient by 10 μV/K or more up to 10¹⁹ per cm³ at 900 K, and the second set's often at heavier doping and lower temperature too. Those values hang on the gap, and on giving electrons and holes the same relaxation time. r²SCAN usually makes a gap too narrow. HSE06 gives these bands a gap of 1.05 eV.", "The bands have a gap of 0.68 eV, against a gap of 0.77 eV without spin–orbit coupling.", "Within 0.3 eV of their bottom, the conduction bands have minima at a point near k = (0.99, 0.32, −0.5) (2 valleys) and at the zone-boundary point k = (0, 0, 0.5) (one valley, 0.18 eV higher). Here k is in the reciprocal axes of the conventional cell. Valleys with a barrier of under 15 meV between them count as one.", "The undoped values hang on the gap, and the coefficient above all on the assumption that electrons and holes have the same relaxation time. At 900 K the two sets disagree even in its sign, so the bands alone don't settle it. At 600 K they hold only for a perfect crystal, since a real one's defects can outnumber so few carriers. At 300 K the gap is too wide for the sums to give them.", "The highest power factor is sought among the dopings of 10¹⁷ to 10²¹ per cm³ that give the coefficient the carriers' own sign, and leave the Fermi level within 0.5 eV of the gap. At 300, 600 and 900 K it is still rising at one of those limits. At 300 K its coefficient is under 100 μV/K in size, so the carriers' own conduction of heat would leave a poor thermoelectric."]}, "run_times": {"this_property": ["r²SCAN single point, 2 runs (3 atoms): 6 s (120 k-points) and 12 s (480 k-points) on 4 vCPUs (AMD EPYC).", "r²SCAN single point with band energies, 3 runs (3 atoms, 120 k-points): from 5 s (bands at 8 k-points) to 11 s (bands at 192 k-points) on 4 vCPUs (AMD EPYC), summing to 24 s.", "r²SCAN+SOC single point with band energies, 3 runs (3 atoms, 120 k-points): from 17 s (bands at 134 k-points) to 62 s (bands at 308 k-points) on 4 vCPUs, summing to 1.9 min.", "BoltzTraP2, band interpolation and Boltzmann transport (3 atoms, 10 bands, 674 irreducible k-points): 11 s on 4 vCPUs (AMD EPYC).", "BoltzTraP2, band interpolation and search for valleys (3 atoms, 10 bands, 674 irreducible k-points): 9 s on 4 vCPUs (AMD EPYC).", "Together these used 12 vCPU-minutes."]}}